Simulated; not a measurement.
{"property": "formation energy and charge levels of a defect in a 2D semiconductor or insulator", "host": "monolayer GaS (GaSe type)", "formula": "GaS", "defect": "Bi on a site of Ga", "symbol": "Bi_Ga", "series": ["Atoms on a site of Ga, in monolayer GaS, with what is put in changing", "Monolayers with Bi on the site of a cation, with the host changing"], "method": "Plane-wave PAW DFT in our DFT code, on a free-standing monolayer that repeats only in its plane, with no symmetry and no vibrations. r²SCAN+rVV10 made 73 rough relaxations in a cell of 48 sites at one k-point, from different sites, remade bonds, random moves and net spins, and from the lowest neutral shapes among 120 relaxations in the learned potential PET-MAD and in another. r²SCAN+rVV10 relaxed the lowest few at each charge in the main cell of 144 sites at Γ, and HSE06, which has no dispersion here, relaxed the lowest few of those, and each charge's shape at the next. r²SCAN+rVV10 also tried HSE06's lowest. rev-vdW-DF2 relaxed only r²SCAN+rVV10's lowest, or failing that HSE06's. Each of these three functionals has its own lattice, which is held. Forces were brought under 0.025 eV/Å. The charges from −2 to +2 were tried. The screened hybrid is a single point on HSE06's structure. It is r²SCAN with a share of exact exchange that follows the sheet's calculated screening, from 15% at short range to 100% at long range. Spin–orbit coupling is only in the values that name it, which are single points with any moment along the normal. Each listed charge's lowest state in the main cell was tested by our DFT code's search for lower electronic states. A charged cell is corrected to a lone defect by our own form of the dielectric-slab correction (after Komsa and others, Phys. Rev. X 4, 031044), with r²SCAN+rVV10's static polarisabilities and the far atoms' potentials.", "lab_check_and_known_error": "This kind missed its lab check for levels, sites and ionisation energies, and passed it for the type of doping. The levels were measured by tunnelling in Mo and W dichalcogenides on substrates, while these sheets are free, and are themselves uncertain by 0.1 to 0.35 eV. With spin–orbit shifts added, HSE06's one-electron levels missed 21 measured depths by 0.30 eV on average (14% of the gap, against a mark of 10%), mostly by being shallower, and ordered 87% of clearly different pairs rightly. Its charge transition levels missed 12 by 0.29 eV (15%), the screened hybrid's by 0.27 (14%), and both ordered only 55% rightly. HSE06 had the measured type of doping in 24 of 26 cases, and the site, shape or spin in 10 of 14, some of them measured on thicker crystals, and two hosts' ionisation energies missed by 3% on average. Before doubtful measurements were set aside those were 25 of 29, 10 of 15 and, for three hosts, 6%. No formation energy was checked against a measurement. In r²SCAN+rVV10, and mostly in Mo and W dichalcogenides, a cell about twice as large moved formation energies and levels by 0.02 eV on average (under 1% of the mean energy or gap), though a shallow carrier's can move by 0.2. In that functional VASP repeated 49 formation energies to 0.02 eV on average (0.7% of their mean size), and 99 levels to under 0.01 eV (0.3% of the gap). In 59 cases from across this kind, a search with three times the starts found an HSE06 state that was over 0.1 eV lower (4% of a typical gap) at 10 of 195 charges, by up to 0.85 eV, though at none in a Mo or W dichalcogenide.", "definitions": "A defect counts as named while its guests stay near their sites and no other atom leaves its own by most of a bond. Other defects of the same atoms, such as swaps, weren't searched in full. Charge transition levels are thermodynamic, between the lowest shapes and spins found at each charge, and include the weakly screened energy of charging a sheet in vacuum. Of the band gaps, only the screened hybrid's and G₀W₀'s have that energy too, so a level just beyond another method's edge (a negative depth) can be inside a free sheet's gap. The screened hybrid's depths can be a few tenths of an eV too large, as its gap is mostly wider than G₀W₀'s and lacks spin–orbit coupling. A substrate or a dielectric would narrow the gap, and make donors and acceptors shallower. A carrier spreads over the cell if its mean weight on the outer half of the atoms is over 60% of that on all. A charge that is only such a carrier isn't counted, and a method that doesn't hold a charge has no value for its levels. A defect that is positive at mid-gap acts as a donor, and one that is negative as an acceptor, while a neutral one may still be a deep trap. There two charges are given where a level lies within 0.1 eV, and a neutral defect's spread carrier counts as given up. The screening length is 2π times the in-plane polarisability. One-electron levels are Kohn–Sham eigenvalues above that method's valence band, aligned by the far atoms with no charge correction. They're among the ten bands on either side of the last filled one, less those that spread over the cell. Without spin or spin–orbit coupling each holds two electrons. HSE06's solid reservoirs have r²SCAN+rVV10's cells, which are scaled to its own minimum unless they hold layers, chains or molecules. In a limit that is rich in one of the host's elements, the monolayer sets the other's, and no further compound is considered. A method in which the monolayer is unstable against its elements has no such limits. Heights count from the bent sheet, and nearest atoms are in Å from the defect's middle, with z along the normal. Moments are Hirshfeld's. A small v is a vacancy.", "notes": ["Bi_Ga(-1) is counted, in r²SCAN+rVV10 and the runs that start from it, with another shape. There: One Bi lies 0.22 Å inwards and 0.39 Å sideways from a site of Ga, with 1 Ga at 2.66 Å and 3 S at 2.66, 2.87 and 3.01 Å. The sheet bends by 0.2 Å across the cell.", "Bi_Ga(-1) ended with another shape in rev-vdW-DF2 than it started with."], "host_values": {"lattice_constants_Å": {"HSE06": [3.598], "r²SCAN+rVV10": [3.577], "rev-vdW-DF2": [3.61]}, "bonds_in_HSE06_Å": {"Ga–S": [2.33], "Ga–Ga": [2.46]}, "band_gap_eV": {"HSE06": 3.24, "screened hybrid": 4.29, "r²SCAN+rVV10": 2.81, "rev-vdW-DF2": 2.43, "r²SCAN+rVV10 with spin–orbit coupling": 2.8, "G₀W₀ from r²SCAN, on HSE06's structure": 4.25}, "valence_band_from_the_vacuum_eV": {"HSE06": -6.78, "screened hybrid": -7.34, "r²SCAN+rVV10": -6.49, "rev-vdW-DF2": -6.45, "r²SCAN+rVV10 with spin–orbit coupling": -6.49}, "static_screening_length_in_r²SCAN+rVV10_Å": 32.8, "carriers_trapped_by_the_perfect_sheet": {"about": "In the same cells and methods, the sheet with no defect was searched for a pair of holes or of electrons that traps itself, from joined atoms and broken bonds, and in HSE06 for a single carrier, from a few distortions. A positive depth means that they are lower trapped than in the band, and a negative one that the state is metastable. No barrier to trapping was calculated, and none of this was checked against a measurement.", "states": [{"carriers": "two electrons", "structure_in_HSE06": "Of the host's atoms, these have drawn together: Ga–Ga from 4.36 to 2.71 Å. Of the host's atoms, these have drawn apart: Ga–S from 2.33 to 3.26 Å and Ga–S from 2.33 to 3.27 Å.", "transition": "(0/-2)", "below_the_conduction_band_eV": {"HSE06": -0.64, "screened hybrid": -0.13, "r²SCAN+rVV10": -0.77}}, {"carriers": "a hole", "structure_in_HSE06": "No bond is made or broken. The largest moment is 0.12 μB, on Ga.", "transition": "(+1/0)", "above_the_valence_band_eV": {"HSE06": -0.27, "screened hybrid": 0.25}}, {"carriers": "two holes", "structure_in_HSE06": "Of the host's atoms, these have drawn apart: Ga–Ga from 2.46 to 4.32 Å.", "transition": "(+2/0)", "above_the_valence_band_eV": {"HSE06": -0.43, "screened hybrid": 0.01, "r²SCAN+rVV10": -0.83}}]}, "formation_energy_eV_per_formula_unit": {"HSE06": -1.55, "r²SCAN+rVV10": -1.46, "rev-vdW-DF2": -1.28}}, "formation_energy_when_neutral_eV": {"from solid Bi (R-3m) and solid Ga (Cmce)": {"HSE06": 2.71, "r²SCAN+rVV10": 2.73, "rev-vdW-DF2": 2.3}, "on the two limits": "They are lower bounds, since a guest's own compounds with the host's elements may form first, which can raise them by several eV.", "Ga-rich, with Bi from solid Bi (R-3m)": {"HSE06": 2.71, "r²SCAN+rVV10": 2.73, "rev-vdW-DF2": 2.3}, "S-rich, with Bi from solid Bi (R-3m)": {"HSE06": 1.16, "r²SCAN+rVV10": 1.27, "rev-vdW-DF2": 1.02}}, "charge_with_the_Fermi_level_at_mid_gap": {"HSE06": "0", "screened hybrid": "0", "r²SCAN+rVV10": "0", "rev-vdW-DF2": "0"}, "charges_stable_within_the_gap": {"HSE06": [2, 1, 0, -1], "screened hybrid": [2, 1, 0, -1, -2]}, "charge_transition_levels": [{"transition": "(+2/+1)", "from_the_vacuum_eV": {"HSE06": -6.54, "screened hybrid": -6.66, "r²SCAN+rVV10": -6.61, "rev-vdW-DF2": -6.72, "r²SCAN+rVV10 with spin–orbit coupling": -6.63}, "above_the_valence_band_eV": {"HSE06": 0.24, "screened hybrid": 0.68, "r²SCAN+rVV10": -0.12, "rev-vdW-DF2": -0.27, "r²SCAN+rVV10 with spin–orbit coupling": -0.14}, "below_the_conduction_band_eV": {"HSE06": 3.0, "screened hybrid": 3.62, "r²SCAN+rVV10": 2.92, "rev-vdW-DF2": 2.7, "r²SCAN+rVV10 with spin–orbit coupling": 2.95}}, {"transition": "(+1/0)", "from_the_vacuum_eV": {"HSE06": -6.1, "screened hybrid": -6.15, "r²SCAN+rVV10": -6.02, "rev-vdW-DF2": -6.22, "r²SCAN+rVV10 with spin–orbit coupling": -6.01}, "above_the_valence_band_eV": {"HSE06": 0.67, "screened hybrid": 1.19, "r²SCAN+rVV10": 0.47, "rev-vdW-DF2": 0.23, "r²SCAN+rVV10 with spin–orbit coupling": 0.48}, "below_the_conduction_band_eV": {"HSE06": 2.56, "screened hybrid": 3.1, "r²SCAN+rVV10": 2.33, "rev-vdW-DF2": 2.2, "r²SCAN+rVV10 with spin–orbit coupling": 2.32}}, {"transition": "(0/-1)", "caution": "Some of these results are doubtful; see the notes after them.", "from_the_vacuum_eV": {"HSE06": -3.91, "screened hybrid": -3.95, "r²SCAN+rVV10": -3.96, "rev-vdW-DF2": -4.05, "r²SCAN+rVV10 with spin–orbit coupling": -4.11}, "above_the_valence_band_eV": {"HSE06": 2.87, "screened hybrid": 3.39, "r²SCAN+rVV10": 2.54, "rev-vdW-DF2": 2.39, "r²SCAN+rVV10 with spin–orbit coupling": 2.38}, "below_the_conduction_band_eV": {"HSE06": 0.37, "screened hybrid": 0.91, "r²SCAN+rVV10": 0.27, "rev-vdW-DF2": 0.04, "r²SCAN+rVV10 with spin–orbit coupling": 0.42}, "notes_on_the_results": {"caution": ["At the charge -1, r²SCAN+rVV10 has another shape or spin than HSE06, and rev-vdW-DF2 starts from that."]}}, {"transition": "(-1/-2)", "caution": "Some of these results are doubtful; see the notes after them.", "from_the_vacuum_eV": {"HSE06": -3.28, "screened hybrid": -3.24, "r²SCAN+rVV10": -3.25, "rev-vdW-DF2": -3.4, "r²SCAN+rVV10 with spin–orbit coupling": -3.31}, "above_the_valence_band_eV": {"HSE06": 3.5, "screened hybrid": 4.1, "r²SCAN+rVV10": 3.25, "rev-vdW-DF2": 3.05, "r²SCAN+rVV10 with spin–orbit coupling": 3.18}, "below_the_conduction_band_eV": {"HSE06": -0.26, "screened hybrid": 0.19, "r²SCAN+rVV10": -0.44, "rev-vdW-DF2": -0.62, "r²SCAN+rVV10 with spin–orbit coupling": -0.38}, "notes_on_the_results": {"caution": ["At the charge -1, r²SCAN+rVV10 has another shape or spin than HSE06, and rev-vdW-DF2 starts from that."]}}], "agreement_of_the_methods": "HSE06, r²SCAN+rVV10 and rev-vdW-DF2 agree on the sign of the formation energy from the elements, and span 0.43 eV, or 16% of the largest. HSE06, screened hybrid, r²SCAN+rVV10 and rev-vdW-DF2 agree on its charge at mid-gap. From the vacuum, the 4 functionals' (+2/+1) levels span 0.18 eV, or 6% of HSE06's gap. From the vacuum, the 4 functionals' (+1/0) levels span 0.20 eV, or 6% of HSE06's gap. From the vacuum, the 4 functionals' (0/-1) levels span 0.14 eV, or 4% of HSE06's gap. From the vacuum, the 4 functionals' (-1/-2) levels span 0.16 eV, or 5% of HSE06's gap.", "states": [{"charge": 2, "method": "HSE06", "net_spin_μB": 0, "structure": "One Bi lies 0.12 Å inwards from a site of Ga, with 3 S at 2.52 Å. From it, that site's other neighbours are 1 Ga at 3.25 Å.", "Bader_charges_e": ["Bi +1.11"], "one_electron_levels_in_the_gap_eV": {"HSE06": ["2.11: empty, 49% on S, 30% on Ga, 21% on Bi", "2.41 (×2): empty, 41% on S, 31% on Bi, 28% on Ga", "2.78: empty, 55% on Ga, 44% on S", "3.11 (×2): empty, 62% on Ga, 36% on S", "3.20: empty, 61% on Ga, 36% on S"], "r²SCAN+rVV10 with spin–orbit coupling": ["1.30 (×2): empty", "1.85 (×2): empty", "2.10 (×2): empty", "2.33 (×2): empty", "2.65 (×4): empty", "2.73 (×2): empty"]}, "charge_correction_eV": 3.16, "nearest_atoms": ["Bi 0.00 0.00 1.03", "S 0.00 2.16 2.34", "S -1.87 -1.07 2.34", "S 1.86 -1.07 2.35", "Ga 0.00 0.00 -2.23"]}, {"charge": 1, "method": "HSE06", "net_spin_μB": 1, "structure": "One Bi lies 0.16 Å outwards from a site of Ga, with 3 S at 2.60 Å and 1 Ga at 2.97 Å.", "largest_moments_μB": ["Ga 0.18", "Bi 0.16", "S 0.12", "S 0.12", "S 0.12", "S 0.06", "S 0.06"], "Bader_charges_e": ["Bi +0.98"], "one_electron_levels_in_the_gap_eV": {"HSE06": ["0.75: up, filled, 57% on S, 25% on Ga, 18% on Bi", "2.57 (×2): up, empty, 40% on S, 31% on Ga, 29% on Bi", "3.11: up, empty, 57% on Ga, 40% on S", "1.65: down, empty, 54% on S, 27% on Ga, 19% on Bi", "2.70 (×2): down, empty, 41% on S, 33% on Ga, 26% on Bi"], "r²SCAN+rVV10 with spin–orbit coupling": ["0.65: filled", "1.19: empty", "1.85: empty", "1.91: empty", "2.28: empty", "2.37: empty", "2.68: empty"]}, "charge_correction_eV": 0.79, "nearest_atoms": ["Bi 0.00 0.00 1.40", "S 2.05 -1.18 2.48", "S 0.00 2.36 2.48", "S -2.04 -1.18 2.48", "Ga 0.00 0.00 -1.56"]}, {"charge": 0, "method": "HSE06", "net_spin_μB": 0, "structure": "One Bi lies 0.63 Å outwards from a site of Ga, with 3 S at 2.67 Å and 1 Ga at 2.92 Å. The sheet bends by 0.2 Å across the cell.", "Bader_charges_e": ["Bi +0.95"], "one_electron_levels_in_the_gap_eV": {"HSE06": ["0.48: filled, 63% on S, 19% on Ga, 18% on Bi", "3.07 (×2): empty, 43% on Ga, 40% on S, 17% on Bi"], "r²SCAN+rVV10 with spin–orbit coupling": ["0.51 (×2): filled", "2.30 (×2): empty", "2.70 (×2): empty"]}, "nearest_atoms": ["Bi 0.00 0.00 2.02", "Ga 0.00 0.00 -0.90", "S 2.26 -1.30 2.56", "S 0.00 2.61 2.57", "S -2.26 -1.31 2.57"]}, {"charge": -1, "method": "HSE06", "net_spin_μB": 1, "structure": "One Bi lies 0.28 Å outwards and 0.36 Å sideways from a site of Ga, with 3 S at 2.71 (×2) and 2.96 Å and 1 Ga at 2.80 Å.", "largest_moments_μB": ["Bi 0.41", "S 0.17"], "Bader_charges_e": ["Bi +0.65"], "one_electron_levels_in_the_gap_eV": {"HSE06": ["0.05 (×2): up, filled, 64% on S, 36% on Ga", "0.98: up, filled, 58% on S, 25% on Ga, 17% on Bi", "1.85: up, filled, 40% on S, 35% on Bi, 25% on Ga", "3.20: up, empty, 49% on Ga, 39% on S, 12% on Bi", "0.00: down, filled, 64% on S, 35% on Ga", "0.06 (×2): down, filled, 64% on S, 36% on Ga", "1.08: down, filled, 57% on S, 25% on Ga, 17% on Bi", "2.90: down, empty, 38% on S, 35% on Ga, 28% on Bi"], "r²SCAN+rVV10 with spin–orbit coupling": ["0.07 (×4): filled", "0.96: filled", "1.00: filled", "1.67: filled", "2.23: empty", "2.72: empty"]}, "charge_correction_eV": 0.77, "nearest_atoms": ["Bi 0.00 0.00 1.64", "Ga -0.33 -0.19 -1.14", "S -0.41 2.48 2.67", "S 1.95 -1.58 2.68", "S -2.42 -1.39 2.64", "Ga 3.31 -0.24 1.39", "Ga 1.44 3.00 1.38", "Ga -2.15 -3.25 1.36", "Ga -3.89 -0.23 1.35"], "next_states_found": [{"higher_by_eV": {"HSE06": 0.02}, "net_spin_μB": 1, "structure": "One Bi lies 0.14 Å inwards and 0.37 Å sideways from a site of Ga, with 3 S at 2.61, 2.92 and 3.02 Å and 1 Ga at 2.69 Å. The sheet bends by 0.2 Å across the cell."}]}, {"charge": -2, "method": "HSE06", "net_spin_μB": 0, "structure": "One Bi lies 0.32 Å inwards and 0.50 Å sideways from a site of Ga, with 2 Ga at 2.62 and 3.10 Å and 1 S at 2.63 Å. From it, that site's other neighbours are 2 S at 3.08 and 3.39 Å. The sheet bends by 0.2 Å across the cell.", "Bader_charges_e": ["Bi +0.23"], "one_electron_levels_in_the_gap_eV": {"HSE06": ["0.02: filled, 64% on S, 35% on Ga", "0.06 (×2): filled, 63% on S, 37% on Ga", "0.13: filled, 66% on S, 34% on Ga", "0.16: filled, 65% on S, 34% on Ga", "1.24: filled, 54% on S, 27% on Ga, 18% on Bi", "1.93: filled, 37% on Bi, 34% on S, 29% on Ga"], "r²SCAN+rVV10 with spin–orbit coupling": ["0.00 (×2): filled", "0.04 (×4): filled", "0.07 (×2): filled", "0.14 (×2): filled", "0.17 (×2): filled", "1.17 (×2): filled", "1.85 (×2): filled"]}, "charge_correction_eV": 3.14, "nearest_atoms": ["Bi 0.00 0.00 0.95", "S 1.56 -1.59 2.35", "Ga -0.12 -0.66 -1.58", "S -2.29 -1.72 2.76", "S -0.23 2.30 2.99", "Ga 1.44 2.69 1.48", "Ga 3.21 -0.45 1.21", "Ga -1.92 2.73 1.57", "Ga -3.67 -0.53 1.44", "Ga -2.07 -3.43 1.34", "Ga 1.54 -3.53 1.14", "S -0.26 1.67 -2.22", "Ga 1.49 2.66 -1.00"], "next_states_found": [{"higher_by_eV": {"HSE06": 0.07}, "net_spin_μB": 0, "structure": "One Bi lies 0.10 Å outwards and 0.48 Å sideways from a site of Ga, with 2 S at 2.73 and 2.78 Å and 3 Ga at 2.74 and 3.09 (×2) Å. From it, that site's other neighbours are 1 S at 3.34 Å. The sheet bends by 0.1 Å across the cell."}]}], "run_times": ["r²SCAN+rVV10 single point in our DFT code (48 atoms): 14 s on 4 vCPUs (AMD EPYC).", "r²SCAN+rVV10 rough relaxations of the search, up to eight in turn, in our DFT code, 16 runs (48 atoms): 87 to 2,642 s each on 4 vCPUs (AMD EPYC, Intel Xeon).", "relaxations with a learned potential, and not DFT (48 atoms): 18 s on one shared H100.", "relaxations with the learned potential PET-MAD, and not DFT (48 atoms): 99 s on 16 vCPUs (Intel Xeon).", "r²SCAN+rVV10 single point in our DFT code, 7 runs (144 atoms): 38 to 265 s each on 16 vCPUs (AMD EPYC, Intel Xeon).", "r²SCAN+rVV10 relaxation in our DFT code, 6 runs (144 atoms): 81 to 515 s each on 16 vCPUs (AMD EPYC, Intel Xeon, Intel Xeon 6975P-C).", "HSE06 single point in our DFT code (144 atoms): 14 s on one H200.", "HSE06 relaxation in our DFT code, 13 runs (144 atoms): 12 to 34 s each on one H100.", "HSE06 relaxation in our DFT code, 4 runs (144 atoms): 148 to 1,553 s each on 16 vCPUs (AMD EPYC, AMD EPYC 9755, Intel Xeon).", "HSE06 search for a lower electronic state in our DFT code, 7 runs (144 atoms): 31 to 54 s each on one H100.", "r²SCAN+rVV10 search for a lower electronic state in our DFT code, 6 runs (144 atoms): 128 to 818 s each on 16 vCPUs (AMD EPYC, Intel Xeon).", "screened hybrid single point in our DFT code (144 atoms): 35 s on one H200.", "screened hybrid single point with a search for a lower electronic state in our DFT code, 5 runs (144 atoms): 42 to 106 s each on one H100.", "rev-vdW-DF2 single point in our DFT code (144 atoms): 43 s on 16 vCPUs (AMD EPYC).", "rev-vdW-DF2 relaxation with a search for a lower electronic state in our DFT code, 5 runs (144 atoms): 77 to 467 s each on 16 vCPUs (AMD EPYC, Intel Xeon).", "r²SCAN+rVV10 spin–orbit single point in our DFT code (144 atoms): 12 s on one H200.", "r²SCAN+rVV10 spin–orbit single point with a search for a lower electronic state in our DFT code, 5 runs (144 atoms): 13 to 34 s each on one H100."]}